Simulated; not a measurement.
{"formula": "La4GeAsS2", "space_group": "P2/m", "property": "Bader charges", "method": {"name": "r²SCAN+rVV10, with Bader's analysis of the density", "program": "our DFT code", "known_error": "In our tests on over 100 crystals, our DFT code's and VASP's mean charges of an element differed by 0.01 e in the median, and by about 0.3 e at most, in perchlorates, where our DFT code's match a calculation with all the electrons."}, "notes": ["A Bader charge is not an oxidation state: in a salt it's usually smaller, and in an alloy it also counts how the atoms share the space.", "Our own script averages the atoms' charges, and gives any maximum of the density on a bond between two like atoms of a non-metal or metalloid to those atoms.", "Electrons between the atoms, as in an electride, count as an atom's unless the density has a maximum there."], "values": {"mean_charges_e": {"La": 1.63, "Ge": -1.84, "As": -1.74, "S": -1.46}, "mean_basin_volumes_Å3": {"La": 23.1, "Ge": 35.1, "As": 34.4, "S": 30.2}}, "structure": {"cell": {"a": 7.372, "b": 4.301, "c": 7.45, "beta": 109.7}, "sites": [["La", "2m", 0.2494, 0, 0.7516], ["La", "2n", 0.2501, 0.5, 0.2489], ["Ge", "1a", 0, 0, 0], ["As", "1f", 0, 0.5, 0.5], ["S", "1e", 0.5, 0.5, 0], ["S", "1g", 0.5, 0, 0.5]], "relaxed_in": "r²SCAN+rVV10", "starting_structure": "a calculated one from the Alexandria database"}, "ground_state": {"method": "r²SCAN+rVV10", "program": "our DFT code", "energy_above_hull_meV_per_atom": 13, "magnetic_order": "none"}, "run_times": {"this_property": ["Our DFT code, r²SCAN+rVV10 single point with Bader charges (8 atoms, 384 k-points): 17 s on 16 vCPUs (AMD EPYC)."]}}